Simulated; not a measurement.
{"formula": "CaZr2S4", "space_group": "Cmcm", "property": "relaxed structure and formation energy", "method": {"name": "r²SCAN", "program": "dft", "known_error": "On compounds other than oxides and halides in our tests, it missed measured formation enthalpies by 0.06 eV per atom and volumes by 1.6% on average. Its competing phases and elements may have used any of our builds. Put on one zero, their energies agreed within 0.13 meV per atom in nine of ten, but about one magnetic run in fifty ended in another state."}, "notes": ["A learned potential took the relaxation's first steps, and DFT finished it. No distortion of lower symmetry was looked for, except any that an order of spins or orbitals brings, so the crystal may be unstable against one.", "The hull is built from a list of measured and predicted phases of these elements, in the same method. Most of those were relaxed by a learned potential and then loosely by DFT, which in a few left the potential's cell as it was.", "In our tests the cohesive energies of 22 transition metals missed by 0.4 eV per atom on average, and a compound carries its elements' errors in proportion.", "The states at the Fermi level are averaged over about 0.1 eV.", "A label such as S1 counts that element's sites, in the structure's order.", "The formation energy is relative to fcc Ca, ω-Zr (lower in r²SCAN than its usual form) and orthorhombic S₈.", "Our list of phases has no other structure of this formula, so none was compared."], "structure": {"cell": {"a": 3.733, "b": 12.102, "c": 12.897}, "sites": [["Ca", "4c", 0, 0.1184, 0.25], ["Zr", "8f", 0, 0.3743, 0.0625], ["S", "4a", 0, 0, 0], ["S", "4c", 0, 0.4475, 0.25], ["S", "8f", 0, 0.2713, 0.6159]], "relaxed_in": "r²SCAN", "before_relaxation": {"source": "a calculated one from the Alexandria database", "space_group": "Cmcm", "cell": {"a": 3.748, "b": 12.098, "c": 12.972}, "sites": [["Ca", "4c", 0, 0.1169, 0.25], ["Zr", "8f", 0, 0.3728, 0.0623], ["S", "4a", 0, 0, 0], ["S", "4c", 0, 0.4463, 0.25], ["S", "8f", 0, 0.2721, 0.6169]]}}, "values": {"formation_energy_eV_per_atom": -1.97, "energy_above_hull_meV_per_atom": 66, "cohesive_energy_eV_per_atom": 5.58, "band_gap_eV": 0.0, "states_at_fermi_level_per_eV_per_atom": 0.36, "unenhanced_sommerfeld_coefficient_mJ_per_K2_per_mol_of_atoms": 0.84, "density_g_per_cm3": 4.0, "volume_Å3_per_atom": 20.81, "magnetic_order": "none", "dimensions_of_bonding": 3, "is_polar": false, "nearest_neighbours_Å": {"Zr–S": 2.54, "Ca–S": 2.79}, "neighbours": {"Ca": "8 S (2 at 2.79, 4 at 2.87 and 2 at 3.53 Å) [1 more S at 3.98 Å]", "Zr": "6 S at 2.54 to 2.66 Å [ZrS₆ octahedron, angles 85 to 95°]", "S1": "4 Zr at 2.54 Å and 2 Ca at 3.53 Å", "S2": "2 Zr at 2.58 Å and 2 Ca at 2.79 Å", "S3": "3 Zr (1 at 2.62 and 2 at 2.66 Å) and 2 Ca at 2.87 Å"}, "shortest_distances_of_other_pairs_Å": {"Zr–Zr": 3.44, "Ca–Ca": 3.73, "Ca–Zr": 3.93}, "lowest_mixture_of_other_formulas": [{"formula": "Zr2S3", "space_group": "C2/m", "share_of_atoms": 0.714, "formation_energy_eV_per_atom": -1.866, "structure_is_by_analogy": true}, {"formula": "CaS", "space_group": "Fm-3m", "share_of_atoms": 0.286, "formation_energy_eV_per_atom": -2.461, "structure_is_from": "the Materials Project"}], "energy_above_that_mixture_meV_per_atom": 66}, "notes_on_the_results": {"notes": ["Through its 8 S, Ca shares faces with 2 Ca, edges with 10 Zr, and corners with 2 Ca and 4 Zr. Through its 6 S, Zr shares edges with 5 Ca and 5 Zr, and corners with 2 Ca and 3 Zr (Zr–S–Zr 140 to 180°).", "No lower state came from starting with parallel or opposed spins. The first, coarse run had moments, which died in the relaxation."]}, "run_times": {"relaxation_and_ground_state": ["The learned potential PET-MAD, first guess at the structure, which DFT may not use (14 atoms): 14 s on 4 vCPUs (AMD EPYC).", "r²SCAN single point, 2 runs (14 atoms): 14 s (180 k-points, light settings) and 17 s (40 k-points, spin-polarised) on 4 vCPUs (AMD EPYC).", "r²SCAN single point, 9 runs: from 8 s (14 atoms, 324 k-points) to 15 s (28 atoms, 90 k-points, spin-polarised, light settings) on 16 vCPUs (AMD EPYC), summing to 1.7 min.", "r²SCAN relaxation, 2 runs (14 atoms, 180 k-points, spin-polarised, 5 steps): 18 to 24 s each on 16 vCPUs (AMD EPYC).", "r²SCAN single point with band energies (14 atoms, 225 k-points, bands at 147 k-points): 11 s on 16 vCPUs (AMD EPYC).", "Together these used 44 vCPU-minutes."]}}